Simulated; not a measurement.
{"formula": "LaRuSb3", "space_group": "Pbcm", "property": "orbital make-up of the electronic states", "method": {"name": "r²SCAN+rVV10, with Löwdin's projections of the states", "program": "our DFT code", "known_error": "In our tests on 61 crystals, our DFT code and VASP agreed within 0.05 eV on a centre and 1 point on a share nine times in ten, but another choice of orbitals often changes a share by 10 to 60% of itself, and typically moves a centre by 0.1 eV, or by 0.3 for an early metal's d and 0.7 for a metal's p."}, "notes": ["Our DFT code projects the states on free atoms' orbitals, made orthogonal by Löwdin's method, and our own script averages over energy, so counts and shares are approximate.", "A shell's centre is the mean energy of the middle 80% of its filled states, over all its element's atoms, and its marks are the means around their 10% and 90% points. Its count includes its share of the bonds, so a formally empty shell has one too.", "Energies are from the Fermi level, and states are counted down to −12 eV, or −17 for La 5d, Sb 5s and Sb 5p. A shell may have gaps between its marks, so its centre is a mean and needn't be a level. Weight in a distant band can pull a mark far out, and the centre too.", "Densities of states are of both spins, and are converged to about 5%, except beside narrow peaks and in dips. Those at the Fermi level are averaged over about 0.1 eV, so beside a steep edge they take in its tail.", "The rest of the states lies in shells that aren't named, such as most elements' outer s, or in no orbital, as between the atoms. Most metals' empty p shells aren't projected on, so their neighbours' counts and shares take in part of that weight.", "The d shell of La is wide enough to take in part of the neighbours' states, so its weight in the filled states and at the Fermi level can be too high.", "The f shell of La is empty in the free atom, so its count is mixed in from other states, and its weight in the filled states and at the Fermi level depends much on the projection.", "These states are calculated without spin–orbit coupling, which would split Sb 5p."], "structure": {"cell": {"a": 13.189, "b": 6.19, "c": 6.085}, "sites": [["La", "4d", 0.196, 0.0033, 0.25], ["Ru", "4c", 0.4053, 0.25, 0], ["Sb", "4c", 0.0009, 0.25, 0], ["Sb", "4d", 0.2906, 0.5135, 0.25], ["Sb", "4d", 0.4426, 0.9009, 0.25]], "relaxed_in": "r²SCAN+rVV10", "starting_structure": "a calculated one from the Open Quantum Materials Database"}, "values": {"filled_shells": {"La 5d": {"electrons_per_atom": 2.3, "centre_eV": -2.79, "lower_mark_eV": null, "upper_mark_eV": -0.6}, "La 4f": {"electrons_per_atom": 0.2, "centre_eV": -1.65, "lower_mark_eV": -5.2, "upper_mark_eV": -0.2}, "Ru 4d": {"electrons_per_atom": 7.6, "centre_eV": -2.48, "lower_mark_eV": -5.1, "upper_mark_eV": -0.7}, "Sb 5s": {"electrons_per_atom": 1.6, "centre_eV": -9.62, "lower_mark_eV": -11.4, "upper_mark_eV": -5.5}, "Sb 5p": {"electrons_per_atom": 3.3, "centre_eV": -3.21, "lower_mark_eV": -6.2, "upper_mark_eV": -1.1}}, "states_at_the_fermi_level_per_eV_per_atom": 0.5, "mean_states_per_eV_per_atom_in_ranges_from_the_fermi_level": {"−1.5 to 0 eV": 0.61, "−0.3 to 0 eV": 0.5, "0 to 0.3 eV": 0.49, "0 to 1.5 eV": 0.47}, "shares_at_the_fermi_level_percent": {"Ru 4d": 38, "Sb 5p": 33, "La 5d": 16, "Sb 5s": 5, "La 4f": 4, "the rest": 4}, "states_at_the_fermi_level_per_eV_per_atom_of_its_element": {"La 5d": 0.4, "La 4f": 0.1, "Ru 4d": 0.95, "Sb 5s": 0.038, "Sb 5p": 0.27}}, "ground_state": {"method": "r²SCAN+rVV10", "program": "our DFT code", "energy_above_hull_meV_per_atom": 70, "magnetic_order": "none"}, "notes_on_the_results": {"notes": ["Part of La 5d lies far down, among the s bands, which pull its lower mark down to −8.5 eV, so that isn't given as a value.", "Within 1.5 eV of the Fermi level the density of states, per eV and atom and averaged over about 0.1 eV, is highest (0.99) at −1.30 eV. Within 1.5 eV of the Fermi level it is lowest (0.34) at +0.65 eV."]}, "run_times": {"this_property": ["Our DFT code, r²SCAN+rVV10 single point with density of states (20 atoms, 108 k-points, 605-point k-mesh for the density of states): 1.7 min on 16 vCPUs (Intel Xeon)."]}}